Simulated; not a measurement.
{"formula": "SrMg3TiN4", "space_group": "Cm", "property": "refractive index and optical absorption", "method": {"name": "r²SCAN by independent particles, moved to HSE06's gap, without excitons, local fields, phonons or spin–orbit coupling", "program": "dft", "known_error": "In our tests on 54 crystals with direct gaps over 1.2 eV, it missed the refractive index measured below the gap by 3% on average, while Abbe numbers were about a quarter too high, and absorption near the edge was often only half the measured."}, "notes": ["The onsets share the error of HSE06's gap. In our tests on 150 semiconductors to which it gave 1 to 4 eV, HSE06 missed the measured gap by 0.3 eV on average, and was up to about 1 eV too narrow in ionic ones.", "The remaining notes are on the crystal's structure and ground state.", "The gap in r²SCAN is typically 20 to 30% too narrow, by our tests."], "values": {"refractive_index_at_long_wavelengths": 2.32, "electronic_permittivity": 5.37, "refractive_index_at_589_nm": 2.44, "refractive_index_at_589_nm_by_polarisation": {"along b": 2.38, "perpendicular to the ab plane": 2.44, "along a": 2.51}, "birefringence_at_long_wavelengths": 0.102, "birefringence_at_589_nm": 0.131, "abbe_number": 13, "onset_of_direct_absorption_at_1_per_μm_eV": 3.56, "onset_above_band_gap_eV": 0.18, "onset_of_direct_absorption_at_10_per_μm_eV": 3.62, "direct_absorption_at_589_nm_per_μm": 0, "efficiency_of_an_ideal_solar_cell_0.5_μm_thick_by_direct_absorption_percent": 1.0}, "structure": {"cell": {"a": 11.71, "b": 3.438, "c": 8.337, "beta": 134.07}, "sites": [["Sr", "2a", 0, 0, 0], ["Mg", "2a", 0.1741, 0, 0.8271], ["Mg", "2a", 0.366, 0, 0.5538], ["Mg", "2a", 0.8147, 0, 0.1869], ["Ti", "2a", 0.6309, 0, 0.4469], ["N", "2a", 0.2095, 0, 0.6151], ["N", "2a", 0.4136, 0, 0.1782], ["N", "2a", 0.5907, 0, 0.8559], ["N", "2a", 0.7439, 0, 0.3594]], "relaxed_in": "r²SCAN", "starting_structure": "a calculated one, made by putting other elements into a structure from the Materials Project or the Crystallography Open Database and relaxing it with the learned potential PET-OMat"}, "ground_state": {"method": "r²SCAN", "program": "dft", "energy_above_hull_meV_per_atom": 35, "magnetic_order": "none"}, "notes_on_the_results": {"notes": ["Every transition is moved up by 0.58 eV, which makes the least direct gap 3.52 eV, as in HSE06. The band gap in HSE06 is 3.37 eV, and without phonons nothing is absorbed between the two.", "The transition across r²SCAN's least direct gap, at Γ, is weak: its Kane energy 2|p|²/m is 0.70 eV, as a mean over polarisations. The first transition at that point whose mean Kane energy is 1 eV or more lies 0.65 eV higher.", "The polarisations' onsets lie close together: their spread, from where one reaches 1 per μm to where all do, is 0.06 eV.", "Up to 11 eV, the mean ε₂, smoothed by 0.1 eV, has peaks of 7.4 at 5.5 eV and 5.9 at 7.8 eV.", "The remaining notes are on the crystal's structure and ground state.", "The crystal lies 35 meV per atom above another structure of this formula, one built by analogy with a form of SrMg₃SiN₄, in space group I4_1/a."]}, "run_times": {"this_property": ["HSE06 single point with band energies (9 atoms, 81 k-points, bands at 9 k-points): 26 s on 16 vCPUs (AMD EPYC).", "r²SCAN single point with independent-particle optics (9 atoms, 160 k-points, 80-point k-mesh for the optics, 73 bands, k·p interpolation between the k-points): 49 s on 4 vCPUs (AMD EPYC).", "r²SCAN single point with independent-particle optics (9 atoms, 160 k-points, 1 k-point for the optics, 25 empty bands): 23 s on 4 vCPUs (AMD EPYC).", "Together these used 12 vCPU-minutes."]}}